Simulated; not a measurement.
{"formula": "NaCuTiS3", "space_group": "Pnma", "property": "point defect", "of": {"defect": "Ti on Cu's site"}, "method": {"name": "DD-RSH-CAM supercell at one k-point, with the atoms held where r²SCAN left them after a search in PBEsol, and corrected for its size", "program": "VASP 6.6.1, with our DFT code for the band gap and the permittivities, and pydefect 0.10.1 for the correction"}, "notes": ["Each charge's spin was chosen at a k-point that splits degenerate levels, and in PBEsol unless another came close there, so a higher one may be the true one. Only the nearest neighbours are listed, so longer bonds may be left out.", "The remaining notes are on the crystal's structure and ground state.", "r²SCAN puts Cu's and Ag's filled d levels too high, so such a compound's gap is typically 0.6 to 1.1 eV too narrow, and can close."], "caution": "Some of these results are doubtful; see the notes after them.", "structure": {"cell": {"a": 12.886, "b": 3.572, "c": 9.587}, "sites": [["Na", "4c", 0.234, 0.25, 0.0421], ["Cu", "4c", 0.4885, 0.25, 0.5947], ["Ti", "4c", 0.0116, 0.25, 0.3258], ["S", "4c", 0.0948, 0.25, 0.5653], ["S", "4c", 0.3665, 0.25, 0.761], ["S", "4c", 0.401, 0.25, 0.3728]], "relaxed_in": "r²SCAN", "starting_structure": "a calculated one from the Materials Project"}, "values": {"host_band_gap_eV": 1.23}, "ground_state": {"method": "r²SCAN", "program": "our DFT code", "energy_above_hull_meV_per_atom": 0, "magnetic_order": "none"}, "notes_on_the_results": {"notes": ["Those differ slightly, which adds to the error of any difference between the runs, and can by itself fail a check.", "Charges from +3 to +1 were calculated, in a supercell of 72 atoms whose images lie 9.6 Å apart. There, at one mean-value k-point, away from Γ, VASP relaxed eleven defect structures with PBEsol, and then, with r²SCAN, the best at each charge that the defect held. A relaxation stops, often at its first step in the second functional, once it is predicted to gain under 4 meV more in the first or 8 meV in the second, and that gain is counted. One that runs out of steps may have up to 50 meV left. The size correction (after Kumagai and Oba) uses a static permittivity of 10 to 74 by axis, from our DFT code's perturbation theory with r²SCAN. That functional gives this crystal a direct gap of only 0.29 eV, so the permittivity is a rough one, from a coarse k-mesh that avoids the points of high symmetry.", "VASP then ran DD-RSH-CAM on two of the defect's structures and on the perfect cell, with the atoms held. Those are the states that were stable in r²SCAN or might become so, with any other spin that lay lowest in PBEsol but that neither of the two could hold, and the hybrid hasn't tested any other charge. The valence-band top is the perfect cell's highest level, moved by r²SCAN's step from its k-point to the true top, and the gap of 1.2 eV is DD-RSH-CAM's by our DFT code. DD-RSH-CAM's share of exact exchange falls from 100% at short range to 10% at long range, which is the inverse of the crystal's electronic permittivity, and is half way between at 0.4 Å. Where a band edge is made of d levels whose shell isn't full, DD-RSH-CAM's gap can be far too wide: by 1 to 3 eV in the monoxides from MnO to NiO (Liu et al., 2020, J. Phys.: Condens. Matter 32, 015502). In our tests it is 0.7 eV too wide in TiO₂, whose shell is empty, and in LiCoO₂, whose cobalt has no moment, it is 6.5 eV where HSE06 gives 4.2. In our tests DD-RSH-CAM gives Cu₂O its measured gap, but makes those of CuCl, CuBr and CuI 0.5 to 0.8 eV too wide.", "A charge of +3 isn't counted, since its last carriers are probably the band's own, which only so small a cell holds near the defect.", "As the Fermi level rises through the gap, the defect's charge seems to go from +3 to +1, then 0. (+3/+1) isn't settled: at a charge of +2, not every starting structure settled in the search for a distortion that traps its electron. Whatever that state's energy, the charges +3 and +1 cross 0.16 eV above the valence-band top and 1.07 eV below the conduction-band bottom. The charge of +1 may not be stable at all, since the state at a charge of +2 may lie lower. (+1/0) isn't settled: at a charge of 0, a further electron may well be held like the one before it, but this method can't show by how much. It isn't known whether the defect can turn negative.", "Counting from the valence-band top, the study from r²SCAN's energies, in HSE06's gap of 1.0 eV, has (+1/0) not settled.", "At a charge of +3, it has 4 S at 2.23 to 2.29 Å and 2 Cu at 2.68 Å, where Cu had 4 S at 2.24 to 2.41 Å and 2 Cu at 2.56 Å. At a charge of +1, with two unpaired electrons and 78% of the atoms' spin on two Ti, it has 4 S at 2.23 to 2.30 Å and 2 Cu at 2.69 Å, where Cu had 4 S at 2.24 to 2.41 Å and 2 Cu at 2.56 Å.", "At a charge of +1, DD-RSH-CAM leaves a force of 1.0 eV/Å, net of any in the perfect cell, on an atom, so that state might gain up to some tenths of an eV by relaxing.", "Where Ti has a partly filled d or f shell, its levels are less sure, since its structures and spins come from semilocal functionals, and a hybrid too can misplace such a shell. Not every starting structure settled in the search for a distortion that traps an electron at a charge of +3, so a lower state at a charge of +2 may have been missed."], "on_the_method": {"known_error": "This sort of defect wasn't checked systematically, but donors' levels deeper than 0.1 eV were 0.4 eV from measured ones on average, and anion vacancies' 0.2 eV."}}, "run_times": {"this_property": ["Our DFT code, r²SCAN DFPT permittivity and Born charges with their ground state (24 atoms, 96 k-points, further k-points of its own for the field's response): 2.9 min on 16 vCPUs (AMD EPYC).", "Our DFT code, RPA@r²SCAN dielectric matrix at one q-point with its ground state (24 atoms, 3 k-points, 1,840 empty bands, 150 eV screening cutoff): 2.7 min on 16 vCPUs (Intel Xeon).", "Our DFT code, DD-RSH-CAM single point (24 atoms, 48 k-points): 4.4 min on 32 vCPUs (Intel Xeon).", "Our DFT code, DD-RSH-CAM's screened stand-in single point with band energies (24 atoms, 48 k-points, bands at 1 k-point): 97 s on 32 vCPUs (AMD EPYC).", "Our DFT code, r²SCAN single point (24 atoms, 20 k-points): 12 s on 4 vCPUs (AMD EPYC).", "Our DFT code, HSE06 single point with band energies, 2 runs (24 atoms, 48 k-points): 2.6 min (bands at 1 k-point) and 3.3 min (bands at 5 k-points) on 32 vCPUs (AMD EPYC).", "Our DFT code, HSE06 single point (24 atoms, 48 k-points): 2.5 min on 32 vCPUs (AMD EPYC).", "Our DFT code, r²SCAN single point with band energies (24 atoms, 48 k-points, bands at 4 k-points): 13 s on 4 vCPUs (AMD EPYC).", "Our DFT code, r²SCAN DFPT permittivity and Born charges with their ground state (24 atoms, 24 k-points): 6.5 min on 16 vCPUs (AMD EPYC).", "Our DFT code, r²SCAN DFPT Γ-point phonons with their ground state (24 atoms, 24 k-points): 51 min on 16 vCPUs (AMD EPYC).", "pydefect, finite-size charge corrections, 16 runs: 2 to 4 s each on 4 vCPUs (AMD EPYC), summing to 49 s.", "Its runs, timed or not, include those on the perfect crystal, and the semilocal search for the defect's structures."]}}